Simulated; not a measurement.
{"defect": "a vacancy of O", "place": "0.0 Å into the amorphous Al₂O₃ from interface 2, bixbyite In₂O₃(001) over amorphous Al₂O₃", "stack": "amorphous Al₂O₃ on bixbyite In₂O₃(001)", "series": ["the O vacancy in a stack of amorphous Al₂O₃ on bixbyite In₂O₃(001), by its depth at interface 2, bixbyite In₂O₃(001) over amorphous Al₂O₃"], "model": "The clean cell has 230 atoms and is 10.2 × 10.2 Å in the plane. It repeats 15 Å of bixbyite In₂O₃ and 12 Å of amorphous Al₂O₃, with no vacuum. The periodic stack has 15 Å of bixbyite In₂O₃(001), at its own lattice, and 12 Å of amorphous Al₂O₃, with two abrupt interfaces and no hydrogen. The glass was melted and quenched between the crystal's faces, with springs to keep the crystal whole, on the learned potential NEP89, and then annealed on the learned potential PET-MAD, while a restraint kept the layers from polarising along the normal. This one was chosen from 8 that r²SCAN relaxed, by their energies, gaps, built-in fields and odd coordinations. r²SCAN aged it by keeping whichever of 140 local disturbances lowered it, and relaxed its atoms and its period. It is one model of many possible local structures. The disorder of so small a cell leaves a built-in field of about 0.5 V/nm in the film, in HSE06, which shifts its levels with depth.", "method": "Plane-wave PAW DFT in our DFT code, with waves that fade out about a cutoff of 510 eV and end at 561, the one k-point (¼, ¼, ¼) and 0.01 eV of Gaussian smearing. The meta-GGA r²SCAN and the screened hybrid HSE06 each relaxed all the atoms, at a fixed lattice. The learned potential PET-MAD, which knows no charge, relaxed 56 starts near this site and proposed 16 forms. Rough neutral single points, and then the relaxed states' orbitals, suggested which charges could be stable with the Fermi level between about 0.0 and 4.2 eV on HSE06's scale below. No charge past ±4 was tried, nor past ±2 in a cell that differs from the clean one only by an O atom or an added H. r²SCAN relaxed the likeliest forms, and some that were built by rule, with the charge +2, +1 or 0. In each charge that it held, it also relaxed any new form among the lowest two that another learned potential found from those forms and 32 or more distortions. That search had two rounds, whose starts and forms are counted together, repeats included. The second had more and other distortions, and handed up to twice as many forms to r²SCAN. In the end each charge's Gaussian was moved across the layers from the defect's centre, by its fitted dipole over that charge and by 4 Å at most. The dipole was fitted again there, and that correction is the one used unless it gave a lower energy. The forms were then ranked again. HSE06 relaxed the lowest of them and further starts, with the charge +2, +1 or 0. Each charge's lowest state was then solved again, in every functional, with a free spin and a search for lower electronic states. A charge counts only if it stays at the defect. Its periodic images are removed by this study's own solution of Komsa and Pasquarello's model, with a Gaussian charge and a fitted dipole between layers of calculated permittivity, lined up at the far atoms. As a check, HSE06 relaxed each state again in a cell of twice the area, without that search. A layer's band edges are calculated apart, in the same functional on a k-mesh, and lined up by the potential at its inner atoms. They are the bulk material's, and lack a thin layer's confinement, though a monolayer's are those of the lone sheet. A crystal's have r²SCAN's shift from spin–orbit coupling, which nothing else has, and a glass's lie in the tails of its bands. No energy has vibrations or temperature.", "known_errors": "Against 10 measured levels of dangling bonds at Si and SiC under SiO₂, HSE06 was 0.58 eV off on average (28% of the gap). That failed our check, as it did no better between like cases than predicting no change. On Si its +1/0 levels were on average 0.31 eV too low (28%), and its 0/−1 levels 0.13 eV too high (12%). On SiC those of a C adatom over a second-layer C, which may not be the measured centre, were 2.01 eV too high (62%). Against 46 measured levels of main-group defects in bulk crystals, placed in the middle of such stacks' channels, HSE06 gave a value for 43, and was 0.13 eV off on average (7% of the gap). That missed our marks, but beat predicting no change between like cases. Against 24 measured levels of transition metals placed likewise, HSE06 was 0.18 eV off on average (13% of the gap). That passed our check. Against 9 measured levels in insulators, which are less surely assigned, HSE06 gave a value for 7, and was 0.54 eV off on average (8% of the insulator's calculated gap), mostly too low. That missed our marks, but beat predicting no change between like cases. Against 36 measured valence offsets at insulators, HSE06 was 0.73 eV off on average (36% of their size), mostly too low. That missed our marks, but beat predicting no change between like cases. HSE06's isotropic hyperfine couplings were a median of 22% from 9 measured ones. That missed our marks, but beat predicting no change between like cases. A 4×4 k-mesh moved r²SCAN's formation energies of seven defects by up to 0.03 eV (about 1%) in a stack on Si that is 12 Å wide, and a Si vacancy's by 0.18 eV (about 5%) in one of 11 Å. The search for forms had one round unless the method says two, and it can miss a lower one, above all in a glass. After one round, a harder search put some charge over 0.1 eV lower in r²SCAN in 18 of 70 random defects, by 0.55 eV on average (19% of those formation energies) and up to 1.3. After two, a third round did so in 8 of 50 others, by 0.47 eV on average (23% of those formation energies) and up to 1.0. A state with fewer than two unpaired electrons had our DFT code's light search for lower electronic states, and its standard one lowered none of 180 such states. In 139 defects, VASP's r²SCAN levels on the same structures differed by 0.02 eV on average (0.8% of the first layer's HSE06 gap).", "notes": ["In HSE06's charge 0 every held start rebonded, so that the defect left the site at which it was made, or spread into the glass. A level to a charge that stayed includes that rearrangement, which needn't be undone when the carrier returns.", "In r²SCAN charge +1 lies 0.65 eV lower, by its relaxation alone, once the defect has moved to a site nearby, which isn't counted here.", "In charge +2 the atoms ended in different forms in HSE06 and r²SCAN, so part of their difference is one of structure.", "In HSE06's charge 0 the atoms that have moved or rebonded reach nearly or right across the cell, so that form may need its own periodic images. ", "No vacancy was annealed. An ionic glass can close up around an ionised one, so charge +2 may reach lower forms, which would raise its levels. In two bulk cells of amorphous IGZO, anneals gained 0.5 to 0.9 eV, though much of that may have been the glass's own ageing.", "The defect may have further levels in its own layer's wider gap, since a charge whose orbital lies in the bands of bixbyite In₂O₃ can't be kept on it here.", "In HSE06 the valence band of amorphous Al₂O₃ reaches into the gap of bixbyite In₂O₃, to 0.47 eV, so a level or a Fermi level under that lies in that band.", "At a level outside the gap of bixbyite In₂O₃, one of the two charges would in time give its carrier to those bands. It stays at the defect here, since this thin cell's gap is wider or its own atoms hold it."], "conventions": "Edges, levels and orbitals count from each functional's own valence edge of bixbyite In₂O₃, where that layer comes nearest to the defect. A formation energy has the Fermi level there, and exchanges atoms with O₂ molecules. Atoms keep their numbers in the clean stack. The near atoms' places count from the defect's centre, with z across the layers. Each is at its periodic image nearest that, so a bond may cross the cell's edge. An IAO charge is an atom's charge in our DFT code's intrinsic atomic orbitals. A distortion includes any shift of whole layers against each other, which so small a cell can exaggerate.", "the_site_in_the_clean_stack_in_HSE06": {"atoms": [{"atom": "O177", "bonds_angstrom": ["Al 1.827", "Al 1.944", "In 2.324", "In 2.342"], "bond_angles_degrees": [93.6, 99.9, 105.5, 117.4, 117.7, 121.5], "iao_charge": -0.83}], "distances_between_its_neighbours_angstrom": [3.14, 3.21, 3.29, 3.32, 3.65, 3.99]}, "band_edges_eV": {"HSE06": {"bixbyite In₂O₃": {"valence": 0.0, "conduction": 2.6}, "amorphous Al₂O₃": {"valence": 0.47, "conduction": 5.9}}, "HISS": {"bixbyite In₂O₃": {"valence": 0.0, "conduction": 3.55}, "amorphous Al₂O₃": {"valence": 0.4, "conduction": 6.91}}, "TASK": {"bixbyite In₂O₃": {"valence": 0.0, "conduction": 2.67}, "amorphous Al₂O₃": {"valence": 0.54, "conduction": 6.65}}, "r²SCAN": {"bixbyite In₂O₃": {"valence": 0.0, "conduction": 1.67}, "amorphous Al₂O₃": {"valence": 0.55, "conduction": 4.93}}, "G₀W₀ from HSE06, in the bulk crystal, on HSE06's scale, with no like correction to the defect's levels": {"known_error": "G₀W₀'s edges aren't shown to be better than the hybrids'. It has no vertex terms or vibrations, its gap of Si is 1.41 eV, or 26% over the 1.12 measured at room temperature, and a start from r²SCAN made seven crystals' gaps 6 to 15% narrower.", "bixbyite In₂O₃": {"valence": -0.86, "conduction": 2.54}}}, "lowest held charges as the Fermi level rises through the gap of bixbyite In₂O₃": {"HSE06": ["+2"], "HISS": ["+2", "0"], "TASK": ["+2", "0"], "r²SCAN": ["+2"]}, "charge_transition_levels": [{"charges": "+2/+1", "eV": {"HSE06": 3.04, "HISS": 3.61, "TASK": 2.45, "r²SCAN": 2.16}, "against bixbyite In₂O₃": {"over the conduction edge": ["HSE06", "HISS", "r²SCAN"], "in the gap": ["TASK"]}, "in_HSE06": {"both_charges_can_be_the_lowest": false, "mass_weighted_distortion_angstrom_root_u": 8.5, "note": "The two charges differ in their bonds, so the distortion and any relaxation energy include that rebonding, which may have a barrier.", "from the edges of bixbyite In₂O₃, eV": {"over_valence": 3.04, "under_conduction": -0.44}, "from the edges of amorphous Al₂O₃, eV": {"over_valence": 2.58, "under_conduction": 2.86}, "at the fixed atoms of charge +1": {"vertical_level_eV": 1.71, "relaxation_energy_eV": 1.33}, "eV in a cell of twice the area": 2.91}}, {"charges": "+2/0", "eV": {"HSE06": 2.64, "HISS": 3.22, "TASK": 2.06, "r²SCAN": 1.82}, "against bixbyite In₂O₃": {"over the conduction edge": ["HSE06", "r²SCAN"], "in the gap": ["HISS", "TASK"]}, "in_HSE06": {"both_charges_can_be_the_lowest": true, "mass_weighted_distortion_angstrom_root_u": 20.4, "note": "The two charges differ in their bonds, so the distortion and any relaxation energy include that rebonding, which may have a barrier.", "from the edges of bixbyite In₂O₃, eV": {"over_valence": 2.64, "under_conduction": -0.04}, "from the edges of amorphous Al₂O₃, eV": {"over_valence": 2.18, "under_conduction": 3.26}}}, {"charges": "+1/0", "eV": {"HSE06": 2.24, "HISS": 2.84, "TASK": 1.67, "r²SCAN": 1.48}, "against bixbyite In₂O₃": {"in the gap": ["HSE06", "HISS", "TASK", "r²SCAN"]}, "in_HSE06": {"both_charges_can_be_the_lowest": false, "mass_weighted_distortion_angstrom_root_u": 15.8, "note": "The two charges differ in their bonds, so the distortion and any relaxation energy include that rebonding, which may have a barrier.", "from the edges of bixbyite In₂O₃, eV": {"over_valence": 2.24, "under_conduction": 0.36}, "from the edges of amorphous Al₂O₃, eV": {"over_valence": 1.77, "under_conduction": 3.66}, "at the fixed atoms of charge 0": {"vertical_level_eV": 1.28}}}], "U = E(q+1) + E(q−1) − 2E(q), in eV, by q": {"+1": {"r²SCAN": -0.67}}, "charge_states": [{"charge": "+2", "formation_energy_eV": {"HSE06": -0.7, "HISS": -1.51, "r²SCAN": 1.18}, "in_HSE06": {"net_spin_moment_mu_B": 0, "atoms": [{"atom": "Al142", "bonds_angstrom": {"O112": 1.704, "O195": 1.814, "O175": 1.818, "O169": 1.862}, "bond_angles_degrees": [95.8, 101.7, 105.6, 111.4, 115.2, 126.3], "iao_charge": 1.35, "iao_charge_in_the_clean_stack": 1.31}, {"atom": "Al154", "bonds_angstrom": {"O185": 1.721, "O214": 1.766, "O111": 1.768, "O211": 1.845}, "bond_angles_degrees": [85.7, 91.2, 99.5, 102.6, 145.2, 145.3], "iao_charge": 1.35, "iao_charge_in_the_clean_stack": 1.3}, {"atom": "In8", "bonds_angstrom": {"O106": 2.103, "O92": 2.106, "O96": 2.108, "O207": 2.199, "O202": 2.237}, "iao_charge": 1.25, "iao_charge_in_the_clean_stack": 1.25}, {"atom": "In5", "bonds_angstrom": {"O109": 2.091, "O107": 2.094, "O91": 2.13, "O93": 2.16, "O211": 2.177}, "iao_charge": 1.26, "iao_charge_in_the_clean_stack": 1.25}], "distances_across_the_defect_angstrom": {"Al154–In5": 3.58, "Al154–In8": 4.36, "Al142–In5": 4.37, "In8–In5": 4.38, "Al142–In8": 4.52, "Al142–Al154": 5.11}, "new_bonds_angstrom": {"Al126–O179": 2.17, "Al132–O175": 2.06, "Al142–O169": 1.86}, "largest_move_of_a_host_atom_angstrom": {"within 5 Å": 1.41, "beyond": 0.33}, "included_correction_for_periodic_images_eV": 0.28, "near_atoms_angstrom": {"In5": [1.17, 1.73, 1.3], "Al154": [2.11, -0.9, -0.94], "O211": [2.41, 0.77, -0.22], "In8": [-1.58, -1.68, 1.23], "O111": [0.99, -1.9, -1.87], "O195": [-2.51, 0.08, -1.81], "O185": [2.39, -1.94, 0.4], "O112": [-2.37, 2.09, 0.13], "O207": [-0.69, -3.15, -0.14], "O175": [-0.52, 2.4, -2.09], "Al142": [-2.16, 1.84, -1.54], "O93": [2.0, 0.18, 2.55], "O96": [0.08, -2.14, 2.44], "O106": [-2.49, -0.01, 2.14], "O109": [0.31, 3.33, 0.27], "O91": [-0.27, 2.45, 2.7], "O214": [2.72, -0.36, -2.51], "O202": [-3.16, -2.25, -0.24], "Al157": [0.09, 1.75, -3.82], "O107": [2.58, 2.88, 2.34], "O92": [-2.75, -2.78, 2.6], "O169": [-3.1, 3.27, -2.26]}}, "change of HSE06's formation energy in a cell of twice the area, eV": 0.09, "higher_forms_without_the_electronic_search": {"HSE06": [{"eV_higher": 0.04, "net_spin_moment_mu_B": 0, "new_bonds_angstrom": {"Al126–O179": 2.1, "Al127–O194": 2.15, "Al133–O230": 1.98, "Al137–O220": 2.13, "Al139–O204": 1.98, "Al142–O169": 1.91, "Al154–O186": 1.92}, "broken_bonds_angstrom": {"In7–O167": 2.82, "Al123–O207": 2.34, "Al128–O204": 2.91, "Al133–O196": 3.15, "Al139–O179": 2.36, "Al150–O165": 2.58, "Al154–O211": 3.55}}]}}, {"charge": "+1", "formation_energy_eV": {"HSE06": 2.34, "HISS": 2.1, "r²SCAN": 3.34}, "in_HSE06": {"net_spin_moment_mu_B": 1, "atoms": [{"atom": "Al142", "bonds_angstrom": {"O112": 1.706, "O175": 1.774, "O195": 1.822, "O169": 1.928}, "bond_angles_degrees": [98.2, 107.4, 109.0, 110.1, 111.2, 120.2], "iao_charge": 1.33, "iao_charge_in_the_clean_stack": 1.31}, {"atom": "Al154", "bonds_angstrom": {"O185": 1.722, "O111": 1.781, "O214": 1.786, "O211": 1.874}, "bond_angles_degrees": [84.8, 88.9, 99.1, 100.2, 146.4, 153.7], "iao_charge": 1.34, "iao_charge_in_the_clean_stack": 1.3}, {"atom": "In8", "bonds_angstrom": {"O106": 2.141, "O96": 2.159, "O92": 2.208, "O202": 2.389}, "bond_angles_degrees": [76.3, 79.1, 80.8, 100.4, 109.5, 137.9], "iao_charge": 0.96, "iao_charge_in_the_clean_stack": 1.25}, {"atom": "In5", "bonds_angstrom": {"O109": 2.096, "O107": 2.133, "O91": 2.146, "O93": 2.2, "O211": 2.219}, "iao_charge": 1.21, "iao_charge_in_the_clean_stack": 1.25}, {"atom": "In7", "bonds_angstrom": {"O207": 2.099, "O89": 2.142, "O96": 2.195, "O185": 2.199, "O108": 2.259}, "iao_charge": 1.28, "iao_charge_in_the_clean_stack": 1.27}, {"atom": "O167", "bonds_angstrom": {"Al149": 1.802, "Al123": 1.855, "Al139": 2.013}, "bond_angles_degrees": [97.3, 98.2, 140.5], "iao_charge": -0.87, "iao_charge_in_the_clean_stack": -0.85}, {"atom": "O207", "bonds_angstrom": {"Al126": 1.831, "Al123": 1.957, "In7": 2.099}, "bond_angles_degrees": [86.3, 104.7, 163.0], "iao_charge": -0.86, "iao_charge_in_the_clean_stack": -0.85}, {"atom": "Al128", "bonds_angstrom": {"O221": 1.738, "O213": 1.798, "O228": 1.817, "O196": 1.819}, "bond_angles_degrees": [94.9, 96.2, 99.8, 104.6, 126.6, 139.2], "iao_charge": 1.36, "iao_charge_in_the_clean_stack": 1.32}], "distances_across_the_defect_angstrom": {"Al154–In5": 3.57, "In8–In5": 4.02, "Al154–In8": 4.12, "Al142–In5": 4.19, "Al142–In8": 4.22, "Al142–Al154": 4.98}, "new_bonds_angstrom": {"Al133–O230": 2.1, "Al139–O204": 2.03, "Al142–O169": 1.93}, "broken_bonds_angstrom": {"In7–O167": 2.68, "In8–O207": 2.65, "Al128–O204": 2.74, "Al133–O196": 2.96}, "largest_move_of_a_host_atom_angstrom": {"within 5 Å": 1.29, "beyond": 0.55}, "hirshfeld_spins": {"In8": 0.41, "In5": 0.07, "O96": 0.07, "O106": 0.07}, "hyperfine_couplings_MHz": [{"atom": "In8", "isotope": "In-115", "isotropic": 5816.7, "principal_values": [5737.3, 5743.8, 5969.0]}, {"atom": "In5", "isotope": "In-115", "isotropic": 319.7, "principal_values": [308.1, 309.3, 341.6]}, {"atom": "O106", "isotope": "O-17", "isotropic": -76.9, "principal_values": [-98.4, -66.3, -65.9]}, {"atom": "O96", "isotope": "O-17", "isotropic": -69.5, "principal_values": [-91.1, -59.0, -58.5]}], "localised_orbitals": [{"eV": 2.17, "spin": "up", "filling": 1.0, "share_on_the_near_atoms": 0.81, "largest_shares": {"In8": 0.39, "O106": 0.08, "O96": 0.08, "In5": 0.06}}, {"eV": 3.35, "spin": "down", "filling": 0.0, "share_on_the_near_atoms": 0.41, "largest_shares": {"In8": 0.15, "In5": 0.06, "O96": 0.04, "O106": 0.04}}], "included_correction_for_periodic_images_eV": 0.05, "near_atoms_angstrom": {"In8": [-1.46, -1.4, 1.21], "In5": [1.11, 1.69, 1.22], "Al154": [2.04, -1.0, -0.94], "O211": [2.49, 0.65, -0.16], "O175": [-0.36, 2.02, -1.91], "O111": [1.02, -2.07, -1.93], "Al142": [-2.07, 1.77, -1.51], "O185": [2.34, -2.02, 0.41], "O195": [-2.54, 0.04, -1.84], "O112": [-2.37, 2.07, 0.14], "O93": [1.97, 0.17, 2.56], "O96": [0.09, -2.19, 2.49], "O109": [0.33, 3.36, 0.22], "O106": [-2.56, 0.09, 2.27], "O207": [-0.63, -3.41, -0.3], "O91": [-0.27, 2.46, 2.69], "O214": [2.63, -0.39, -2.51], "In7": [0.96, -3.61, 1.06], "O202": [-3.16, -2.25, -0.24], "Al157": [0.17, 1.64, -3.63], "Al139": [0.75, 3.65, -1.54], "Al123": [0.18, -3.71, -2.05], "Al126": [-2.24, -3.59, -1.14], "O107": [2.56, 2.84, 2.28], "O92": [-2.7, -2.66, 2.54], "O169": [-3.1, 3.21, -2.25], "O167": [1.57, -4.68, -1.32], "O108": [-0.46, -4.92, 2.23], "O228": [0.75, -4.01, -3.82], "O89": [2.36, -4.58, 2.36], "Al149": [3.29, 5.02, -1.66], "O196": [0.24, 3.52, -5.93], "O213": [-1.73, 5.0, -4.66], "Al128": [0.0, -5.02, -5.13], "O221": [0.64, -4.11, -6.46]}}, "change of HSE06's formation energy in a cell of twice the area, eV": -0.04, "higher_forms_without_the_electronic_search": {"r²SCAN": [{"eV_higher": 0.16, "net_spin_moment_mu_B": 1, "new_bonds_angstrom": {"Al127–O194": 2.22, "Al133–O230": 1.99, "Al137–O220": 2.12, "Al139–O204": 1.97, "Al142–O169": 1.95, "Al154–O186": 1.93}, "broken_bonds_angstrom": {"In7–O167": 2.78, "In8–O207": 2.85, "Al128–O204": 2.96, "Al133–O196": 3.13, "Al150–O165": 2.6, "Al154–O211": 3.57}}]}}, {"charge": "0", "formation_energy_eV": {"HSE06": 4.58, "HISS": 4.94, "r²SCAN": 4.82}, "in_HSE06": {"net_spin_moment_mu_B": 0, "atoms": [{"atom": "Al142", "bonds_angstrom": {"O112": 1.722, "O175": 1.768, "O195": 1.794, "In8": 2.751}, "bond_angles_degrees": [92.2, 97.3, 105.9, 109.9, 110.4, 133.3], "iao_charge": 1.09, "iao_charge_in_the_clean_stack": 1.31}, {"atom": "Al154", "bonds_angstrom": {"O185": 1.791, "O214": 1.826, "O111": 1.894, "O175": 1.907, "O211": 1.983}, "iao_charge": 1.27, "iao_charge_in_the_clean_stack": 1.3}, {"atom": "In8", "bonds_angstrom": {"O106": 2.146, "O96": 2.172, "O92": 2.278, "Al142": 2.751}, "bond_angles_degrees": [77.5, 77.8, 88.4, 110.6, 134.7, 147.5], "iao_charge": 0.75, "iao_charge_in_the_clean_stack": 1.25}, {"atom": "In5", "bonds_angstrom": {"O109": 2.081, "O107": 2.124, "O93": 2.164, "O91": 2.173, "O211": 2.214}, "iao_charge": 1.21, "iao_charge_in_the_clean_stack": 1.25}, {"atom": "In7", "bonds_angstrom": {"O207": 2.098, "O96": 2.151, "O89": 2.157, "O185": 2.173, "O108": 2.297}, "iao_charge": 1.27, "iao_charge_in_the_clean_stack": 1.27}, {"atom": "O167", "bonds_angstrom": {"Al149": 1.766, "Al139": 1.85, "Al123": 1.851}, "bond_angles_degrees": [99.2, 102.1, 144.7], "iao_charge": -0.89, "iao_charge_in_the_clean_stack": -0.85}, {"atom": "O207", "bonds_angstrom": {"Al126": 1.832, "Al123": 1.87, "In7": 2.098}, "bond_angles_degrees": [91.0, 109.0, 159.7], "iao_charge": -0.88, "iao_charge_in_the_clean_stack": -0.85}, {"atom": "Al128", "bonds_angstrom": {"O221": 1.741, "O213": 1.79, "O228": 1.802, "O196": 1.812}, "bond_angles_degrees": [95.0, 97.1, 97.8, 110.0, 129.0, 131.8], "iao_charge": 1.36, "iao_charge_in_the_clean_stack": 1.32}], "distances_across_the_defect_angstrom": {"Al142–In8": 2.75, "Al142–Al154": 3.22, "Al154–In5": 3.27, "Al142–In5": 3.35, "Al154–In8": 3.86, "In8–In5": 3.94}, "new_bonds_angstrom": {"In3–O212": 2.3, "In8–Al142": 2.75, "Al133–O230": 2.08, "Al137–O220": 2.24, "Al139–O204": 1.9, "Al154–O175": 1.91}, "broken_bonds_angstrom": {"In7–O167": 2.88, "In8–O207": 3.05, "Al128–O204": 3.31, "Al133–O196": 3.01, "Al139–O175": 3.19, "Al156–O206": 2.69}, "largest_move_of_a_host_atom_angstrom": {"within 5 Å": 1.45, "beyond": 0.68}, "localised_orbitals": [{"eV": 1.72, "spin": "both", "filling": 1.0, "share_on_the_near_atoms": 0.82, "largest_shares": {"In8": 0.31, "Al142": 0.14, "O106": 0.09, "O96": 0.06}}], "included_correction_for_periodic_images_eV": -0.02, "near_atoms_angstrom": {"Al142": [-1.27, 0.72, -0.77], "O175": [0.33, 0.68, -1.53], "Al154": [1.66, -0.59, -1.03], "In8": [-1.4, -1.14, 1.25], "In5": [1.24, 1.78, 1.18], "O185": [2.07, -1.67, 0.34], "O211": [2.71, 0.86, -0.19], "O112": [-2.18, 1.96, 0.01], "O195": [-2.34, -0.26, -1.83], "O111": [0.98, -2.09, -1.97], "O109": [0.25, 3.13, -0.05], "O93": [1.99, 0.27, 2.54], "O96": [0.06, -2.1, 2.54], "O106": [-2.6, 0.25, 2.37], "Al157": [0.45, 1.27, -3.36], "O91": [-0.21, 2.55, 2.6], "O214": [2.52, -0.32, -2.62], "O207": [-0.59, -3.58, -0.39], "In7": [0.93, -3.38, 1.04], "Al139": [1.03, 3.79, -1.52], "Al123": [0.18, -3.73, -2.09], "Al126": [-2.27, -3.61, -1.12], "O92": [-2.71, -2.52, 2.51], "O107": [2.62, 2.97, 2.27], "O167": [1.67, -4.63, -1.45], "O108": [-0.44, -4.86, 2.14], "O89": [2.34, -4.44, 2.27], "O228": [0.79, -4.02, -3.86], "Al149": [3.41, -4.87, -1.66], "O196": [0.28, 3.43, -5.69], "O213": [-1.75, 4.86, -4.63], "Al128": [-0.04, -5.04, -5.09], "O221": [0.6, -4.18, -6.47]}}, "higher_forms_without_the_electronic_search": {"r²SCAN": [{"eV_higher": 0.6, "net_spin_moment_mu_B": 0, "new_bonds_angstrom": {"In5–In8": 3.22, "Al133–O230": 2.1, "Al139–O204": 1.99, "Al142–O169": 1.95}, "broken_bonds_angstrom": {"In7–O167": 2.88, "In8–O92": 2.91, "In8–O202": 2.91, "In8–O207": 3.13, "Al128–O204": 2.91, "Al133–O196": 2.97}}]}}], "to_add_to_HSE06's_formation_energies_eV": {"with O from amorphous Al₂O₃ that is in equilibrium with the element Al": -5.0}, "agreement_of_the_functionals": {"formation_energies_of_one_sign": "2 of 3"}, "run_times": ["r²SCAN relaxation in our DFT code, 22 runs (229 to 230 atoms): 73 to 1,017 s each on 16 vCPUs (AMD EPYC, AMD EPYC 9755, AMD EPYC 9R45, Intel Xeon, Intel Xeon 6975P-C).", "search of the defect's forms with the learned potential PET-MAD, 2 runs (229 atoms): 231 to 388 s each on 16 vCPUs (Intel Xeon).", "r²SCAN single point with a search for lower states in our DFT code, 4 runs (229 to 230 atoms): 100 to 406 s each on 16 vCPUs (AMD EPYC, Intel Xeon).", "r²SCAN rough single points on the proposed forms in our DFT code, 2 runs (229 atoms): 64 to 175 s each on 16 vCPUs (AMD EPYC, Intel Xeon).", "relaxations with a learned potential, and not DFT, 6 runs (229 atoms): 9 to 17 s each on one shared H100.", "HSE06 relaxation in our DFT code (230 atoms): 186 s on 16 vCPUs (AMD EPYC).", "HSE06 single point with a search for lower states in our DFT code, 7 runs (229 to 230 atoms): 371 to 1,988 s each on 32 vCPUs (AMD EPYC, Intel Xeon).", "HSE06 relaxation in our DFT code, 7 runs (229 to 459 atoms): 15 to 65 s each on one H100.", "HSE06 single point with a search for lower states in our DFT code (229 atoms): 28 s on one H100.", "HISS single point with a search for lower states in our DFT code (229 atoms): 42 s on one H100.", "HISS single point with a search for lower states in our DFT code, 3 runs (229 to 230 atoms): 462 to 1,760 s each on 32 vCPUs (AMD EPYC, Intel Xeon).", "TASK single point with a search for lower states in our DFT code (229 atoms): 11 s on one H100.", "TASK single point with a search for lower states in our DFT code, 3 runs (229 to 230 atoms): 94 to 182 s each on 16 vCPUs (AMD EPYC, Intel Xeon).", "HSE06 relaxation in our DFT code (460 atoms): 26 s on one H200."]}